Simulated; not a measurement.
{"formula": "Ba2Sb2O7", "space_group": "Imma", "property": "electric field gradients and quadrupole couplings", "method": {"name": "r²SCAN", "program": "dft", "known_error": "In our tests on 74 crystals, 83 quadrupole couplings of various elements lay typically 10% from the measured ones, and within 25% four times in five, though small ones can be far off."}, "notes": ["The gradients are for atoms at rest. Vzz is the tensor's principal value of largest size. A coupling is the size of eQVzz/h, for the isotope's tabulated quadrupole moment Q (Stone, IAEA, INDC(NDS)-0833, 2021). A site's number counts its element's sites in the structure's order.", "Spin–orbit coupling is left out, which can move the gradients at and beside Sb. In our tests it moved some heavy elements' by next to nothing, and Bi's in Bi₂Se₃ by over half.", "The remaining notes are on the crystal's structure and ground state.", "The gap in r²SCAN is typically 20 to 30% too narrow, by our tests."], "values": {"sites": {"Ba1": {"Vzz_1e21_V_per_m2": 14.5, "asymmetry": 0.54, "isotope": "137Ba", "quadrupole_coupling_size_MHz": 82.7, "highest_NQR_line_MHz": 43.3}, "Ba2": {"Vzz_1e21_V_per_m2": 25.9, "asymmetry": 0.39, "isotope": "137Ba", "quadrupole_coupling_size_MHz": 148, "highest_NQR_line_MHz": 75.7}, "Sb1": {"Vzz_1e21_V_per_m2": -26.0, "asymmetry": 0.09, "Vzz_axis": "towards a neighbouring O", "isotope": "121Sb", "quadrupole_coupling_size_MHz": 341, "highest_NQR_line_MHz": 102}, "Sb2": {"Vzz_1e21_V_per_m2": 7.88, "asymmetry": 0.09, "Vzz_axis": "towards a neighbouring O", "isotope": "121Sb", "quadrupole_coupling_size_MHz": 103, "highest_NQR_line_MHz": 31.0}, "O1": {"Vzz_1e21_V_per_m2": 11.5, "asymmetry": 0.49, "isotope": "17O", "quadrupole_coupling_size_MHz": 7.09, "highest_NQR_line_MHz": 2.04}, "O2": {"Vzz_1e21_V_per_m2": 11.2, "asymmetry": 0.08, "isotope": "17O", "quadrupole_coupling_size_MHz": 6.95, "highest_NQR_line_MHz": 2.08}, "O3": {"Vzz_1e21_V_per_m2": 12.1, "asymmetry": 0.48, "isotope": "17O", "quadrupole_coupling_size_MHz": 7.52, "highest_NQR_line_MHz": 2.17}}}, "structure": {"cell": {"a": 7.689, "b": 10.618, "c": 7.989}, "sites": [["Ba", "4a", 0, 0, 0], ["Ba", "4c", 0.25, 0.25, 0.25], ["Sb", "4b", 0, 0, 0.5], ["Sb", "4d", 0.25, 0.25, 0.75], ["O", "4e", 0, 0.25, 0.8453], ["O", "8h", 0, 0.0881, 0.2927], ["O", "16j", 0.1964, 0.1197, 0.5763]], "relaxed_in": "r²SCAN", "starting_structure": "a calculated one from the Materials Project"}, "ground_state": {"method": "r²SCAN", "program": "dft", "energy_above_hull_meV_per_atom": 19, "magnetic_order": "none"}, "notes_on_the_results": {"notes": ["By Löwdin's projections, Sb1's p orbital along the axis of Vzz holds 0.59 electrons, and the two across it 0.58 each on average; Sb2's p orbital along the axis of Vzz holds 0.58 electrons, and the two across it 0.59 each on average. These counts move charge from anions to cations, so they compare only between sites with like neighbours, and to about 0.03 electron. In our tests an imbalance of under 0.2 electron followed the gradient poorly."]}, "run_times": {"this_property": ["r²SCAN single point with electric field gradients (22 atoms, 5×5×5 k-mesh): 20 s on 4 vCPUs (AMD EPYC).", "r²SCAN single point (22 atoms, 5×5×5 k-mesh): 33 s on 4 vCPUs (AMD EPYC).", "Together these used 3.5 vCPU-minutes."]}}